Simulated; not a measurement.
{"formula": "Ba2CaCo2O6", "space_group": "R-3m", "property": "band gap", "method": {"name": "HSE06, without phonons or spin–orbit coupling", "program": "dft", "known_error": "In our tests on 44 magnetic insulators of 3d metals, HSE06 missed the measured gap, mostly an edge of absorption, by 0.7 eV on average, and was usually too wide."}, "notes": ["Whether the gap is direct is judged in the zone of the magnetic cell, which is twice as large as the crystal's primitive cell and folds its bands.", "Excitations within a partly filled d shell can absorb light far below this gap.", "The remaining notes are on the crystal's structure and ground state.", "r²SCAN+U can choose the wrong magnetic order, or give one to a crystal that really has none."], "values": {"band_gap_eV": 3.54, "gap_type": "indirect, but nearly direct", "least_direct_gap_eV": 3.56, "sizes_of_the_largest_moments_within_atomic_spheres_μB": {"Co": 2.76, "O": 0.29}}, "structure": {"cell": {"a": 5.995, "c": 17.656}, "sites": [["Ba", "6c", 0, 0, 0.2106], ["Ca", "3a", 0, 0, 0], ["Co", "6c", 0, 0, 0.4187], ["O", "18h", 0.1639, 0.8361, 0.089]], "relaxed_in": "r²SCAN+U (U = 2.3 eV on Co)", "starting_structure": "a calculated one from the Alexandria database"}, "ground_state": {"method": "r²SCAN+U", "program": "dft", "energy_above_hull_meV_per_atom": 82, "band_gap_eV": 2.26, "magnetic_order": "antiferromagnetic"}, "run_times": {"this_property": ["HSE06 single point with band energies (22 atoms, 18 k-points, bands at 7 k-points, spin-polarised): 73 s on 16 vCPUs (AMD EPYC)."]}}